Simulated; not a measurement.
{"formula": "AgSbS2", "space_group": "Pnma", "property": "spin–orbit splittings at the band edges", "method": {"name": "r²SCAN with spin–orbit coupling", "program": "dft", "known_error": "In our tests on 11 semiconductors with no atom heavier than tellurium, r²SCAN's split-off energies were typically 5% under the measured ones (in Carrier and Wei, arXiv:cond-mat/0403409), while its gaps are usually too narrow, and its spin splittings have had only one test against measurement (Sakano et al., arXiv:1205.3005)."}, "notes": ["The bands, and so the gap, were made self-consistent with spin–orbit coupling, with no atom moved.", "The crystal has an inversion, which with time reversal keeps every level twofold, so no band's spins are split.", "Coordinates of k are in the reciprocal axes of the conventional cell.", "The remaining notes are on the crystal's structure and ground state.", "r²SCAN puts Cu's and Ag's filled d levels too high, so such a compound's gap is typically 0.6 to 1.1 eV too narrow, and can close."], "caution": "The crystal's structure or ground state is in some doubt; see the notes after the results.", "values": {"r²SCAN_gap_without_the_coupling_eV": 1.48, "r²SCAN_gap_with_the_coupling_eV": 1.44, "valence_top_at": "near k = (0.17, 0.08, 0)", "conduction_bottom_at": "near k = (0.21, 0, 0)", "valence_spin_splitting_meV": 0, "valence_spin_splitting_coefficient_α_eV_Å": 0, "conduction_spin_splitting_meV": 0, "conduction_spin_splitting_coefficient_α_eV_Å": 0}, "measured": ["Measured on AgSbS2 (phase not stated): band gap 1.72 eV.", "Measured on AgSbS2 (phase not stated): band gap 1.73 eV.", "Measured on AgSbS2 (miargyrite, monoclinic, Cc): band gap 1.72 eV (powder, diffuse reflectance spectroscopy)."], "structure": {"cell": {"a": 6.287, "b": 3.887, "c": 15.646}, "sites": [["Ag", "4c", 0.2281, 0.25, 0.1765], ["Sb", "4c", 0.2496, 0.25, 0.9396], ["S", "4c", 0.1336, 0.25, 0.5817], ["S", "4c", 0.3217, 0.25, 0.3335]], "relaxed_in": "r²SCAN", "starting_structure": "a calculated one from the Open Quantum Materials Database"}, "ground_state": {"method": "r²SCAN", "program": "dft", "energy_above_hull_meV_per_atom": 16, "magnetic_order": "none"}, "notes_on_the_results": {"notes": ["Without the coupling, neither edge is a threefold level that lies clear of the other bands, so no split-off energy is given.", "The remaining notes are on the crystal's structure and ground state.", "The crystal lies 16 meV per atom above another structure of this formula, a measured one (COD 9002733) in space group C2/c."]}, "run_times": {"this_property": ["r²SCAN+SOC single point with band energies (16 atoms, 24 k-points, with a search for the band edges over many further k-points): 16 s on 16 vCPUs (AMD EPYC)."]}}